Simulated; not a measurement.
{"formula": "NbNiPt5", "space_group": "P4/mmm", "property": "relaxed structure and formation energy", "method": {"name": "r²SCAN", "program": "our DFT code", "known_error": "On magnetic metals in our tests, it missed measured formation enthalpies by 0.08 eV per atom and volumes by 2% on average. Its competing phases and elements may have used any of our builds. Put on one zero, their energies agreed within 0.13 meV per atom in nine of ten, but about one magnetic run in fifty ended in another state."}, "notes": ["A learned potential took the relaxation's first steps, and DFT finished it. No distortion of lower symmetry was looked for, except any that an order of spins or orbitals brings, so the crystal may be unstable against one.", "The values with spin–orbit coupling rest on a further run, with no atom moved and the spins started along c. All the others leave it out. In our tests on six compounds, our DFT code and VASP differed by 0.01 eV per atom on average in the coupling's effect on the formation energy.", "The hull is built from a list of measured and predicted phases of these elements, in the same method. Most of those were relaxed by a learned potential and then loosely by DFT, which in a few left the potential's cell as it was.", "In our tests the cohesive energies of 22 transition metals missed by 0.4 eV per atom on average, and a compound carries its elements' errors in proportion.", "The states at the Fermi level are averaged over about 0.1 eV.", "A label such as Pt1 counts that element's sites, in the structure's order.", "The formation energy is relative to bcc Nb, ferromagnetic fcc Ni and fcc Pt.", "Our list of phases has no other structure of this formula, so none was compared.", "r²SCAN can give a metal moments that are too large, or that the real one lacks, and can choose the wrong order."], "caution": "Some of these results are doubtful; see the notes after them.", "values": {"formation_energy_eV_per_atom": -0.425, "energy_above_hull_meV_per_atom": 50, "cohesive_energy_eV_per_atom": 6.07, "band_gap_eV": 0.0, "states_at_fermi_level_per_eV_per_atom": 0.62, "unenhanced_sommerfeld_coefficient_mJ_per_K2_per_mol_of_atoms": 1.45, "density_g_per_cm3": 17.19, "volume_Å3_per_atom": 15.56, "magnetic_order": "ferromagnetic", "kind_of_order_is_decided_in_this_method": false, "net_moment_μB_per_formula_unit": 1.81, "formation_energy_with_spin_orbit_eV_per_atom": -0.403, "band_gap_with_spin_orbit_eV": 0.0, "states_at_fermi_level_with_spin_orbit_per_eV_per_atom": 0.67, "dimensions_of_bonding": 3, "is_polar": false, "nearest_neighbours_Å": {"Ni–Pt": 2.5, "Nb–Pt": 2.77, "Pt–Pt": 2.77}, "neighbours": {"Nb": "12 Pt (8 at 2.77 and 4 at 2.80 Å) [cuboctahedron]", "Ni": "8 Pt at 2.50 Å [cube]", "Pt1": "8 Pt at 2.77 Å and 4 Nb at 2.80 Å [cuboctahedron]", "Pt2": "2 Ni at 2.50 Å (104° apart), 2 Nb at 2.77 Å and 7 Pt (2 at 2.77, 4 at 2.80 and 1 at 3.07 Å)"}, "shortest_distances_of_other_pairs_Å": {"Nb–Nb": 3.96, "Ni–Ni": 3.96}, "lowest_mixture_of_other_formulas": [{"formula": "NbPt3", "space_group": "Pmmn", "share_of_atoms": 0.457, "formation_energy_eV_per_atom": -0.724, "structure_is_from": "the Materials Project"}, {"formula": "NiPt", "space_group": "P4/mmm", "share_of_atoms": 0.286, "formation_energy_eV_per_atom": -0.132, "structure_is_from": "the Materials Project"}, {"formula": "NbPt8", "space_group": "I4/mmm", "share_of_atoms": 0.257, "formation_energy_eV_per_atom": -0.415, "structure_is_by_analogy": true}], "energy_above_that_mixture_meV_per_atom": 50}, "structure": {"cell": {"a": 3.959, "c": 6.947}, "sites": [["Nb", "1a", 0, 0, 0], ["Ni", "1d", 0.5, 0.5, 0.5], ["Pt", "1c", 0.5, 0.5, 0], ["Pt", "4i", 0, 0.5, 0.2792]], "relaxed_in": "r²SCAN", "before_relaxation": {"source": "a calculated one from the Alexandria database", "space_group": "P4/mmm", "cell": {"a": 3.99, "c": 7.005}, "sites": [["Nb", "1a", 0, 0, 0], ["Ni", "1d", 0.5, 0.5, 0.5], ["Pt", "1c", 0.5, 0.5, 0], ["Pt", "4i", 0, 0.5, 0.2788]]}}, "notes_on_the_results": {"notes": ["The magnetic order is undecided, since the lowest states are too close to rank with confidence."]}, "run_times": {"relaxation_and_ground_state": ["The learned potential PET-OMat, first guess at the structure, which DFT may not use (7 atoms): 11 s on 4 vCPUs (AMD EPYC).", "Our DFT code, r²SCAN single point, 11 runs: from 9 s (7 atoms, 392 k-points, light settings) to 41 s (14 atoms, 196 k-points, spin-polarised, light settings) on 4 vCPUs (Intel Xeon), summing to 4.4 min.", "Our DFT code, r²SCAN single point, 4 runs (spin-polarised): from 17 s (14 atoms, 250 k-points, light settings) to 30 s (28 atoms, 100 k-points, light settings) on 16 vCPUs (Intel Xeon), summing to 88 s.", "Our DFT code, r²SCAN relaxation, 2 runs (spin-polarised, 5 steps): 19 s (7 atoms, 384 k-points) and 55 s (14 atoms, 392 k-points) on 16 vCPUs (Intel Xeon).", "Our DFT code, r²SCAN single point with band energies (7 atoms, 784 k-points, bands at 205 k-points, spin-polarised): 20 s on 16 vCPUs (Intel Xeon).", "Our DFT code, r²SCAN single point with density of states (7 atoms, 216 k-points, 1,728-point k-mesh for the density of states, spin-polarised): 17 s on 16 vCPUs (Intel Xeon).", "Our DFT code, r²SCAN+SOC single point with density of states (7 atoms, 216 k-points, 1,728-point k-mesh for the density of states): 43 s on 16 vCPUs (Intel Xeon).", "Together these used 83 vCPU-minutes."]}}